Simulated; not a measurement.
{"formula": "Cr4MnAl", "space_group": "P4/mmm", "property": "relaxed structure and formation energy", "method": {"name": "r²SCAN", "program": "dft", "known_error": "On magnetic metals in our tests, it missed measured formation enthalpies by 0.08 eV per atom and volumes by 2% on average. Its competing phases and elements may have used any of our builds. Put on one zero, their energies agreed within 0.13 meV per atom in nine of ten, but about one magnetic run in fifty ended in another state."}, "notes": ["A learned potential took the relaxation's first steps, and DFT finished it. No distortion of lower symmetry was looked for, except any that an order of spins or orbitals brings, so the crystal may be unstable against one.", "The hull is built from a list of measured and predicted phases of these elements, in the same method. Most of those were relaxed by a learned potential and then loosely by DFT, which in a few left the potential's cell as it was.", "In our tests the cohesive energies of 22 transition metals missed by 0.4 eV per atom on average, and a compound carries its elements' errors in proportion.", "The states at the Fermi level are averaged over about 0.1 eV.", "A label such as Cr1 counts that element's sites, in the structure's order.", "The formation energy is relative to antiferromagnetic bcc Cr, antiferromagnetic δ-Mn (lower in r²SCAN than its usual form) and fcc Al.", "Our list of phases has no other structure of this formula, so none was compared.", "r²SCAN puts the magnetic metals Cr, Fe and Co too low in energy beside many of their compounds, so one that has been made can seem unstable, most of all where that element is among its competing phases. In our tests, the formation energies of CoSb, Co₂P, Zr₂Co, HfCo₂, FeGe, FeSi and Cr₃Si lay about 0.1 to 0.2 eV per atom above measured ones, but those of Pt's alloys with Cr or Fe (CrPt₃, FePt, FePt₃ and Fe₃Pt) lay about as far below.", "r²SCAN can give a metal moments that are too large, or that the real one lacks, and can choose the wrong order.", "r²SCAN's large moments on Cr made several metals' volumes over 5% too large in our tests."], "structure": {"cell": {"a": 2.997, "c": 9.068}, "sites": [["Cr", "2g", 0, 0, 0.3259], ["Cr", "2h", 0.5, 0.5, 0.1703], ["Mn", "1a", 0, 0, 0], ["Al", "1d", 0.5, 0.5, 0.5]], "relaxed_in": "r²SCAN", "before_relaxation": {"source": "a calculated one from the Alexandria database", "space_group": "P4/mmm", "cell": {"a": 2.93, "c": 8.662}, "sites": [["Cr", "2g", 0, 0, 0.3164], ["Cr", "2h", 0.5, 0.5, 0.1678], ["Mn", "1a", 0, 0, 0], ["Al", "1d", 0.5, 0.5, 0.5]]}}, "values": {"formation_energy_eV_per_atom": -0.044, "energy_above_hull_meV_per_atom": 64, "cohesive_energy_eV_per_atom": 3.51, "band_gap_eV": 0.0, "states_at_fermi_level_per_eV_per_atom": 0.43, "unenhanced_sommerfeld_coefficient_mJ_per_K2_per_mol_of_atoms": 1.0, "density_g_per_cm3": 5.91, "volume_Å3_per_atom": 13.58, "magnetic_order": "ferrimagnetic", "kind_of_order_is_decided_in_this_method": true, "net_moment_μB_per_formula_unit": 3.95, "dimensions_of_bonding": 3, "is_polar": false, "nearest_neighbours_Å": {"Cr–Cr": 2.55, "Cr–Mn": 2.62, "Cr–Al": 2.64}, "neighbours": {"Cr1": "8 Cr (4 at 2.55 and 4 at 3.00 Å), 4 Al at 2.64 Å and 1 Mn at 2.96 Å", "Cr2": "8 Cr (4 at 2.55 and 4 at 3.00 Å), 4 Mn at 2.62 Å and 1 Al at 2.99 Å", "Mn": "10 Cr (8 at 2.62 and 2 at 2.96 Å) and 4 Mn at 3.00 Å", "Al": "10 Cr (8 at 2.64 and 2 at 2.99 Å) and 4 Al at 3.00 Å"}, "lowest_mixture_of_other_formulas": [{"formula": "Cr", "share_of_atoms": 0.667}, {"formula": "MnAl", "space_group": "P4/mmm", "share_of_atoms": 0.333, "formation_energy_eV_per_atom": -0.324, "structure_is_from": "the Materials Project"}], "energy_above_that_mixture_meV_per_atom": 64}, "run_times": {"relaxation_and_ground_state": ["The learned potential PET-OMat, first guess at the structure, which DFT may not use (6 atoms): 9 s on 4 vCPUs (AMD EPYC).", "r²SCAN single point (6 atoms, 128 k-points, spin-polarised): 18 s on 4 vCPUs (AMD EPYC).", "r²SCAN relaxation (6 atoms, 486 k-points, spin-polarised, 9 steps): 35 s on 4 vCPUs (AMD EPYC).", "r²SCAN relaxation, 2 runs (12 atoms, spin-polarised): 15 s (224 k-points, 4 steps) and 44 s (216 k-points, 18 steps) on 16 vCPUs (AMD EPYC).", "r²SCAN single point, 24 runs (spin-polarised): from 9 s (6 atoms, 588 k-points, light settings) to 23 s (6 atoms, 1,152 k-points) on 4 vCPUs (AMD EPYC), summing to 5.7 min.", "r²SCAN single point, 11 runs (12 atoms, spin-polarised): from 7 s (294 k-points, light settings) to 15 s (480 k-points) on 16 vCPUs (AMD EPYC), summing to 1.9 min.", "r²SCAN single point with band energies (6 atoms, 1,152 k-points, bands at 247 k-points, spin-polarised): 10 s on 16 vCPUs (AMD EPYC).", "Together these used 75 vCPU-minutes."]}}